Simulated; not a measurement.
{"formula": "Bi2Cu3O8", "space_group": "P2_1/c", "property": "electric field gradients and quadrupole couplings", "method": {"name": "r²SCAN+U (U = 3 eV on Cu)", "program": "dft", "known_error": "In our tests on 74 crystals, none a known magnet or with a U, 83 quadrupole couplings lay typically 10% from the measured ones, but small ones can be far off, and in four salts with nearly degenerate d orbitals Fe's Mössbauer splittings were mostly 1.6 to 3 times too large."}, "notes": ["The gradients are for atoms at rest. Vzz is the tensor's principal value of largest size. A coupling is the size of eQVzz/h, for the isotope's tabulated quadrupole moment Q (Stone, IAEA, INDC(NDS)-0833, 2021, and for Bi arXiv:2503.19488). A site's number counts its element's sites in the structure's order. The gradients are calculated with harder PAW data than usual, which can change the gradients at elements other than Bi by about a tenth.", "Spin–orbit coupling is left out, which can move the gradients at and beside Bi. In our tests it moved some heavy elements' by next to nothing, and Bi's in Bi₂Se₃ by over half."], "caution": "The crystal's structure or ground state is in some doubt; see the notes after the results.", "values": {"sites": {"Bi": {"Vzz_1e21_V_per_m2": 21.8, "asymmetry": 0.5, "Vzz_axis": "at 73° to its shortest bond (to O)", "isotope": "209Bi", "quadrupole_coupling_size_MHz": 222, "highest_NQR_line_MHz": 36.3}, "Cu1": {"Vzz_1e21_V_per_m2": -11.7, "asymmetry": 0.14, "isotope": "63Cu", "quadrupole_coupling_size_MHz": 62.0, "highest_NQR_line_MHz": 31.1}, "Cu2": {"Vzz_1e21_V_per_m2": -14.7, "asymmetry": 0.18, "isotope": "63Cu", "quadrupole_coupling_size_MHz": 78.3, "highest_NQR_line_MHz": 39.3}, "O1": {"Vzz_1e21_V_per_m2": -9.64, "asymmetry": 0.41, "isotope": "17O", "quadrupole_coupling_size_MHz": 5.97, "highest_NQR_line_MHz": 1.74}, "O2": {"Vzz_1e21_V_per_m2": -9.96, "asymmetry": 0.54, "isotope": "17O", "quadrupole_coupling_size_MHz": 6.16, "highest_NQR_line_MHz": 1.76}, "O3": {"Vzz_1e21_V_per_m2": -12.1, "asymmetry": 0.47, "isotope": "17O", "quadrupole_coupling_size_MHz": 7.51, "highest_NQR_line_MHz": 2.17}, "O4": {"Vzz_1e21_V_per_m2": -8.32, "asymmetry": 0.19, "isotope": "17O", "quadrupole_coupling_size_MHz": 5.15, "highest_NQR_line_MHz": 1.53}}}, "structure": {"cell": {"a": 5.567, "b": 11.413, "c": 5.479, "beta": 110.61}, "sites": [["Bi", "4e", 0.2842, 0.0985, 0.5794], ["Cu", "2a", 0, 0, 0], ["Cu", "4e", 0.2397, 0.7389, 0.2646], ["O", "4e", -0.0007, 0.2463, 0.5684], ["O", "4e", 0.1261, 0.5418, 0.2464], ["O", "4e", 0.3197, 0.5078, 0.7603], ["O", "4e", 0.4796, 0.7517, 0.0965]], "relaxed_in": "r²SCAN+U (U = 3 eV on Cu)", "starting_structure": "a guess, made by putting other elements into another crystal's structure, and relaxing or resizing it with learned potentials"}, "ground_state": {"method": "r²SCAN+U", "program": "dft", "energy_above_hull_meV_per_atom": 131, "magnetic_order": "none"}, "notes_on_the_results": {"notes": ["By Löwdin's projections, Bi's p orbital along the axis of Vzz holds 0.51 electrons, and the two across it 0.54 each on average. These counts move charge from anions to cations, so they compare only between sites with like neighbours, and to about 0.03 electron. In our tests an imbalance of under 0.2 electron followed the gradient poorly.", "At Cu1, Cu2, O1, O2, O3 and O4, a coarser mesh of k-points may change the gradient by up to a quarter, or by 0.04 × 10²¹ V/m² where it is small.", "The remaining notes are on the crystal's structure and ground state.", "Learned potentials relaxed some other structures of this formula and put them higher, and DFT didn't calculate them, so one may still be lower.", "The crystal comes out as a metal with its U, which suits insulators: a U favours moments, and an order of charges or orbitals that would open a gap can be missed."]}, "run_times": {"this_property": ["r²SCAN+U single point with electric field gradients, 2 runs (26 atoms, 800 eV cutoff): 49 s (168 k-points) and 86 s (288 k-points) on 16 vCPUs (AMD EPYC).", "r²SCAN+U single point (26 atoms, 288 k-points): 57 s on 16 vCPUs (AMD EPYC).", "Together these used 51 vCPU-minutes."]}}